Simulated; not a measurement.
{"formula": "Bi2Sb2Te3Se3", "space_group": "R3m", "property": "refractive index and optical absorption", "method": {"name": "r²SCAN with spin–orbit coupling, by independent particles, with the shift that would give HSE06's gap without the coupling, and without excitons, local fields or phonons", "program": "dft"}, "notes": ["Optical spectrum by independent particles, in the DFT code with r²SCAN and spin–orbit coupling, on the structure that r²SCAN+rVV10 relaxed, without excitons, local fields or phonons. Each transition is smeared by 0.1 eV, which limits how well an onset is placed.", "The remaining notes are on the crystal's structure and ground state.", "The ground state's two gaps alone don't show whether spin–orbit coupling has inverted the bands.", "Without spin–orbit coupling, the gap in r²SCAN+rVV10 of a compound of Pb, Bi or Po can be far wider than the real one, as it is in PbTe and Bi₂Te₃.", "With spin–orbit coupling a gap in r²SCAN+rVV10 is usually too narrow, unless the bands are inverted, so it needn't be nearer the real one than the gap without."], "caution": "Some of these results are doubtful; see the notes after them.", "structure": {"cell": {"a": 4.212, "c": 60.521}, "sites": [["Bi", "3a", 0, 0, 0], ["Bi", "3a", 0, 0, 0.4959], ["Sb", "3a", 0, 0, 0.1018], ["Sb", "3a", 0, 0, 0.6058], ["Te", "3a", 0, 0, 0.1924], ["Te", "3a", 0, 0, 0.4069], ["Te", "3a", 0, 0, 0.9106], ["Se", "3a", 0, 0, 0.3023], ["Se", "3a", 0, 0, 0.6919], ["Se", "3a", 0, 0, 0.7984]], "relaxed_in": "r²SCAN+rVV10", "starting_structure": "a calculated one from the Materials Project"}, "values": {"refractive_index_at_589_nm": null, "onset_of_direct_absorption_at_1_per_μm_eV": null}, "ground_state": {"method": "r²SCAN+rVV10", "program": "dft", "energy_above_hull_meV_per_atom": 2, "magnetic_order": "none"}, "notes_on_the_results": {"notes": ["Since the unshifted direct gap with the coupling is so narrow, none of the figures in these notes is given as a value.", "Every transition is moved up by 0.13 eV, which without the coupling would make the least direct gap 0.54 eV, as in HSE06. The coupling narrows r²SCAN's least direct gap by 0.31 eV, to 0.10 eV, which the shift makes 0.24 eV. It narrows r²SCAN's band gap by 0.31 eV, and the same change turns the 0.54 eV in HSE06 into 0.24 eV.", "Averaged over polarisations, absorption reaches 1 per μm (10⁴ cm⁻¹) at 0.26 eV, which is 0.02 eV above the band gap of 0.24 eV, and 10 per μm at 0.93 eV. At 589 nm (2.10 eV) it is 75 per μm.", "The polarisations' onsets lie close together: their spread, from where one reaches 1 per μm to where all do, is 0.07 eV.", "Up to 7 eV, the mean ε₂ has a peak of 37 at 2.2 eV.", "With the ions held, the mean permittivity is 32.72 in the static limit, for a long-wave index of 5.72 and a birefringence of 0.975. At 589 nm the mean refractive index is 5.39 (5.18 across c and 5.87 along c), with a birefringence of 0.693. That photon's energy lies above the direct gap, so the index there is the real part of a complex one, and can change fast with the wavelength. The mean index doesn't rise from 656 nm to 486, where it is 5.66 and 4.37, so it has no Abbe number.", "Sunlight (AM1.5G) offers 69.0 mA/cm² above the band gap of 0.24 eV, of which a film 500 nm thick on a mirror, with no reflection at its front, absorbs 68.6. With only the radiative loss of a perfect absorber with that gap, the film's efficiency would be 2.5%.", "Without the coupling, by the same functional and shift, absorption would reach 1 per μm at 0.75 eV, which is 0.21 eV above its band gap of 0.54 eV; at 589 nm the absorption would be 61 per μm and the index 5.93; the film's efficiency would be 14.7%.", "Local fields would lower the index and the absorption most for light polarised perpendicular to its layers. The shift exceeds the unshifted direct gap with the coupling, so the strength of the absorption near the edge is uncertain. The coupling could be strong enough here to have inverted the bands, which this crystal's symmetry wouldn't show. If it has, this isn't an ordinary insulator's spectrum. With the coupling the unshifted direct gap is under 0.15 eV. In this sum one k-point at so narrow a gap stands for its whole cell of the mesh, or is missed, so the absorption near the edge and the permittivity can be out several times over."], "on_the_method": {"known_error": "Our tests don't cover a spectrum that fails its checks."}}, "run_times": {"this_property": ["r²SCAN single point, 2 runs (10 atoms): 11 s (49 k-points) and 18 s (169 k-points) on 4 vCPUs (AMD EPYC).", "r²SCAN single point with band energies, 2 runs (10 atoms, 100 k-points): 8 s (bands at 3 k-points) and 15 s (bands at 55 k-points) on 4 vCPUs (AMD EPYC).", "HSE06 single point with band energies (10 atoms, 49 k-points, bands at 3 k-points): 44 s on 16 vCPUs (AMD EPYC).", "r²SCAN+SOC single point with band energies (10 atoms, 49 k-points, with a search for the band edges over many further k-points): 23 s on 16 vCPUs (AMD EPYC).", "r²SCAN+SOC ground state and band symmetries (10 atoms, 6×6×6 k-mesh): 1.9 min on 16 vCPUs (AMD EPYC).", "r²SCAN+SOC single point with independent-particle optics (10 atoms, 121 k-points, 3,267-point k-mesh for the optics, 110 empty bands): 25 min on 32 vCPUs (AMD EPYC).", "r²SCAN single point with independent-particle optics (10 atoms, 121 k-points, 3,267-point k-mesh for the optics, 55 empty bands): 4.6 min on 16 vCPUs (AMD EPYC).", "r²SCAN single point with independent-particle optics (10 atoms, 169 k-points, 55 empty bands): 7.9 min on 4 vCPUs (AMD EPYC).", "Together these used 16 vCPU-hours."]}}